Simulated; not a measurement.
{"formula": "Mg2ZrIn", "space_group": "P4/mmm", "property": "orbital make-up of the electronic states", "method": {"name": "r²SCAN, with Löwdin's projections of the states", "program": "our DFT code", "known_error": "In our tests on 61 crystals, our DFT code and VASP agreed within 0.05 eV on a centre and 1 point on a share nine times in ten, but another choice of orbitals often changes a share by 10 to 60% of itself, and typically moves a centre by 0.1 eV, or by 0.3 for an early metal's d and 0.7 for a metal's p."}, "notes": ["Our DFT code projects the states on free atoms' orbitals, made orthogonal by Löwdin's method, and our own script averages over energy, so counts and shares are approximate.", "A shell's centre is the mean energy of the middle 80% of its filled states, over all its element's atoms, and its marks are the means around their 10% and 90% points. Its count includes its share of the bonds, so a formally empty shell has one too.", "Energies are from the Fermi level, and states are counted down to −17 eV. A shell may have gaps between its marks, so its centre is a mean and needn't be a level. Weight in a distant band can pull a mark far out, and the centre too.", "Densities of states are of both spins, and are converged to about 5%, except beside narrow peaks and in dips. Those at the Fermi level are averaged over about 0.1 eV, so beside a steep edge they take in its tail.", "The rest of the states lies in shells that aren't named, such as most elements' outer s, or in no orbital, as between the atoms. Most metals' empty p shells aren't projected on, so their neighbours' counts and shares take in part of that weight.", "These states are calculated without spin–orbit coupling, which would split In 5p."], "values": {"filled_shells": {"Zr 4d": {"electrons_per_atom": 3.6, "centre_eV": -1.36, "lower_mark_eV": -3.8, "upper_mark_eV": -0.3}, "In 5s": {"electrons_per_atom": 1.4, "centre_eV": -5.86, "lower_mark_eV": -7.4, "upper_mark_eV": -3.0}, "In 5p": {"electrons_per_atom": 3.0, "centre_eV": -2.32, "lower_mark_eV": -4.8, "upper_mark_eV": -0.8}}, "states_at_the_fermi_level_per_eV_per_atom": 0.46, "mean_states_per_eV_per_atom_in_ranges_from_the_fermi_level": {"−1.5 to 0 eV": 0.68, "−0.3 to 0 eV": 0.46, "0 to 0.3 eV": 0.42, "0 to 1.5 eV": 0.42}, "shares_at_the_fermi_level_percent": {"Zr 4d": 75, "In 5p": 10, "the rest": 15}, "states_at_the_fermi_level_per_eV_per_atom_of_its_element": {"Zr 4d": 1.38, "In 5s": 0.004, "In 5p": 0.19}}, "structure": {"cell": {"a": 4.352, "c": 4.523}, "sites": [["Mg", "2e", 0, 0.5, 0.5], ["Zr", "1a", 0, 0, 0], ["In", "1c", 0.5, 0.5, 0]], "relaxed_in": "r²SCAN", "starting_structure": "a calculated one from the Alexandria database"}, "ground_state": {"method": "r²SCAN", "program": "our DFT code", "energy_above_hull_meV_per_atom": 0, "magnetic_order": "none"}, "notes_on_the_results": {"notes": ["Within 1.5 eV of the Fermi level the density of states, per eV and atom and averaged over about 0.1 eV, is highest (0.99) at −1.25 eV. It stays above half of that from −1.98 to −0.28 eV, which reaches beyond those 1.5 eV. Within 1.5 eV of the Fermi level it is lowest (0.27) at +0.80 eV."]}, "run_times": {"this_property": ["Our DFT code, r²SCAN single point with density of states (4 atoms, 8×8×8 k-mesh, 15×15×15 k-mesh for the density of states): 19 s on 4 vCPUs (AMD EPYC)."]}}